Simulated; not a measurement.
{"formula": "In3SiF7", "space_group": "Cm", "property": "band gap under pressure", "method": {"name": "r²SCAN+rVV10, from cells of slightly less and more volume with the shape and atoms relaxed, at 0 K", "program": "dft", "known_error": "In our tests of r²SCAN on nine mostly stiff crystals without moments, the gap's dE/d ln V was on average 1.0 eV from the measured one and its dE/dP 7 meV per GPa, though a soft crystal's error per GPa can be many times that."}, "notes": ["Its molecules, chains or layers are only weakly bound to one another, so the modulus, and any slope per GPa, is rough.", "The remaining notes are on the crystal's structure and ground state.", "The gap of a halide in r²SCAN+rVV10 is typically 25 to 35% too narrow, by our tests."], "caution": "Some of these results are doubtful; see the notes after them.", "structure": {"cell": {"a": 7.763, "b": 7.684, "c": 6.874, "beta": 116.73}, "sites": [["In", "2a", 0, 0, 0], ["In", "4b", 0.0281, 0.2422, 0.5516], ["Si", "2a", 0.5291, 0, 0.1073], ["F", "2a", 0.0543, 0, 0.3566], ["F", "2a", 0.3946, 0, 0.2496], ["F", "2a", 0.6687, 0, 0.9796], ["F", "4b", 0.1719, 0.3427, 0.2835], ["F", "4b", 0.3864, 0.1563, 0.9444]], "relaxed_in": "r²SCAN+rVV10", "starting_structure": "a calculated one from the Alexandria database"}, "values": {"gap_slope_with_pressure_meV_per_GPa": -203, "gap_slope_with_log_volume_eV": 4.81, "least_direct_gap_slope_with_log_volume_eV": 4.61, "hydrostatic_bulk_modulus_GPa": 23.7}, "ground_state": {"method": "r²SCAN+rVV10", "program": "dft", "energy_above_hull_meV_per_atom": 32, "band_gap_eV": 2.12, "magnetic_order": "none"}, "notes_on_the_results": {"notes": ["With 2% less and more volume (steps of 0.02 in ln V), and the shape and atoms relaxed, the pressure changes by +0.51 and −0.44 GPa, which is a bulk modulus of 23.7 GPa. Each 1% of volume changes a by 0.43%, b by 0.31% and c by 0.38%, and the angles too.", "The r²SCAN+rVV10 gap changes by −95 meV when squeezed and by +97 meV when stretched, so dE/d ln V is 4.81 eV and dE/dP is −203.2 meV per GPa.", "The least direct gap changes by −92 meV when squeezed and by +92 meV when stretched, so its dE/d ln V is 4.61 eV and its dE/dP is −195.0 meV per GPa.", "A small strain leads to a lower energy, so the structure may be unstable, and these results are for it with its symmetry kept."]}, "run_times": {"this_property": ["r²SCAN+rVV10 relaxation in a fixed cell, 7 runs (11 atoms, 210 k-points): from 14 s (1 step) to 32 s (5 steps) on 16 vCPUs (AMD EPYC), summing to 2.5 min.", "r²SCAN+rVV10 single point with band energies, 3 runs (11 atoms, 45 k-points): from 21 s to 23 s (both of those: bands at 60 k-points) on 4 vCPUs (AMD EPYC), summing to 65 s.", "Together these used 45 vCPU-minutes."]}}